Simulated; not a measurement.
{"formula": "Y2ScZrSb4", "space_group": "P2/m", "property": "orbital make-up of the electronic states", "method": {"name": "r²SCAN+rVV10, with Löwdin's projections of the states", "program": "our DFT code", "known_error": "In our tests on 61 crystals, our DFT code and VASP agreed within 0.05 eV on a centre and 1 point on a share nine times in ten, but another choice of orbitals often changes a share by 10 to 60% of itself, and typically moves a centre by 0.1 eV, or by 0.3 for an early metal's d and 0.7 for a metal's p."}, "notes": ["Our DFT code projects the states on free atoms' orbitals, made orthogonal by Löwdin's method, and our own script averages over energy, so counts and shares are approximate.", "A shell's centre is the mean energy of the middle 80% of its filled states, over all its element's atoms, and its marks are the means around their 10% and 90% points. Its count includes its share of the bonds, so a formally empty shell has one too.", "Energies are from the Fermi level, and states are counted down to −17 eV. A shell may have gaps between its marks, so its centre is a mean and needn't be a level. Weight in a distant band can pull a mark far out, and the centre too.", "Densities of states are of both spins, and are converged to about 5%, except beside narrow peaks and in dips. Those at the Fermi level are averaged over about 0.1 eV, so beside a steep edge they take in its tail.", "The rest of the states lies in shells that aren't named, such as most elements' outer s, or in no orbital, as between the atoms. Most metals' empty p shells aren't projected on, so their neighbours' counts and shares take in part of that weight.", "The d shells of Y and Sc are wide enough to take in part of the neighbours' states, so their weight in the filled states and at the Fermi level can be too high.", "These states are calculated without spin–orbit coupling, which would split Sb 5p."], "values": {"filled_shells": {"Y 4d": {"electrons_per_atom": 2.1, "centre_eV": null, "lower_mark_eV": null, "upper_mark_eV": -1.1}, "Sc 3d": {"electrons_per_atom": 1.8, "centre_eV": -2.5, "lower_mark_eV": null, "upper_mark_eV": -1.0}, "Zr 4d": {"electrons_per_atom": 3.0, "centre_eV": -2.8, "lower_mark_eV": null, "upper_mark_eV": -0.7}, "Sb 5s": {"electrons_per_atom": 1.5, "centre_eV": -9.75, "lower_mark_eV": -10.4, "upper_mark_eV": -8.7}, "Sb 5p": {"electrons_per_atom": 3.9, "centre_eV": -2.95, "lower_mark_eV": -4.4, "upper_mark_eV": -1.6}}, "states_at_the_fermi_level_per_eV_per_atom": 0.29, "mean_states_per_eV_per_atom_in_ranges_from_the_fermi_level": {"−1.5 to 0 eV": 0.2, "−0.3 to 0 eV": 0.24, "0 to 0.3 eV": 0.42, "0 to 1.5 eV": 0.73}, "shares_at_the_fermi_level_percent": {"Zr 4d": 37, "Y 4d": 26, "Sb 5p": 16, "Sc 3d": 15, "Sb 5s": 1, "the rest": 5}, "states_at_the_fermi_level_per_eV_per_atom_of_its_element": {"Y 4d": 0.3, "Sc 3d": 0.35, "Zr 4d": 0.86, "Sb 5s": 0.004, "Sb 5p": 0.096}}, "structure": {"cell": {"a": 7.345, "b": 4.236, "c": 7.36, "beta": 109.28}, "sites": [["Y", "1a", 0, 0, 0], ["Y", "1e", 0.5, 0.5, 0], ["Sc", "1f", 0, 0.5, 0.5], ["Zr", "1g", 0.5, 0, 0.5], ["Sb", "2m", 0.2448, 0, 0.7349], ["Sb", "2n", 0.2544, 0.5, 0.2645]], "relaxed_in": "r²SCAN+rVV10", "starting_structure": "a calculated one from the Alexandria database"}, "ground_state": {"method": "r²SCAN+rVV10", "program": "our DFT code", "energy_above_hull_meV_per_atom": 28, "magnetic_order": "none"}, "notes_on_the_results": {"notes": ["Part of Y 4d lies far down, among the s bands, which pull its lower mark down to −8.2 eV, and can pull its centre too, which comes out at −3.02 eV, so neither is given as a value.", "Part of Sc 3d lies far down, among the s bands, which pull its lower mark down to −6.4 eV, so that isn't given as a value.", "Part of Zr 4d lies far down, among the s bands, which pull its lower mark down to −6.6 eV, so that isn't given as a value.", "Within 1.5 eV of the Fermi level the density of states, per eV and atom and averaged over about 0.1 eV, is highest (1.68) at the upper end of that range. Within 1.5 eV of the Fermi level it is lowest (0.13) at −0.75 eV."]}, "run_times": {"this_property": ["Our DFT code, r²SCAN+rVV10 single point with density of states (8 atoms, 225 k-points, 1,600-point k-mesh for the density of states): 38 s on 16 vCPUs (AMD EPYC)."]}}